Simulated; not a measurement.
{"formula": "Pd6CuZn", "space_group": "P4/mmm", "property": "plasma frequency and Fermi velocity", "method": {"name": "r²SCAN", "program": "The DFT code and BoltzTraP2 26.3.1", "known_error": "In our tests on 28 metals, its plasma frequencies missed the measured ones by 13% in the median and were mostly too high, most of all in the magnets Fe and FeSn, at 1.7 and 2.6 times the measured."}, "notes": ["BoltzTraP2 interpolated the bands from 7500 irreducible k-points. The sums over the Fermi surface are at 300 K, without spin–orbit coupling. The plasma frequency is Drude's, unscreened. All electrons are taken to have one mean free path λ, which isn't calculated. Correlations that make electrons heavier are left out."], "structure": {"cell": {"a": 3.873, "c": 7.639}, "sites": [["Pd", "1a", 0, 0, 0], ["Pd", "1b", 0, 0, 0.5], ["Pd", "4i", 0, 0.5, 0.2487], ["Cu", "1c", 0.5, 0.5, 0], ["Zn", "1d", 0.5, 0.5, 0.5]], "relaxed_in": "r²SCAN", "starting_structure": "a calculated one from the Alexandria database"}, "values": {"plasma_frequency_eV": 6.18, "rms_fermi_velocity_1e5_m_per_s": 4.42, "resistivity_times_mean_free_path_1e-16_ohm_m2": 6.96, "lowest_plasma_frequency_eV": 6.11, "highest_plasma_frequency_eV": 6.32, "resistivity_times_mean_free_path_along_best_axis_1e-16_ohm_m2": 6.75, "resistivity_times_mean_free_path_along_worst_axis_1e-16_ohm_m2": 7.07}, "ground_state": {"method": "r²SCAN", "program": "dft", "energy_above_hull_meV_per_atom": 25, "magnetic_order": "none"}, "notes_on_the_results": {"notes": ["The plasma frequency is 6.11 eV in the ab plane and 6.32 along c, with a root mean square of 6.18. On their own k-mesh, these sums have 1.07 states per eV and atom at the Fermi level.", "The resistivity times λ is 7.07 × 10⁻¹⁶ Ω m² in the ab plane and 6.75 along c, with a harmonic mean of 6.96."]}, "run_times": {"this_property": ["r²SCAN single point with band energies, 2 runs (8 atoms, 384 k-points): 14 s (bands at 75 k-points) and 23 s (bands at 175 k-points) on 4 vCPUs (AMD EPYC).", "r²SCAN single point with band energies, 17 runs (8 atoms, 384 k-points): from 9 s (bands at 440 k-points) to 21 s (bands at 1,071 k-points) on 16 vCPUs (AMD EPYC), summing to 4.3 min.", "BoltzTraP2, band interpolation and Boltzmann transport, 5 runs (8 atoms, 7 bands): from 11 s (175 irreducible k-points) to 66 s (2,754 irreducible k-points) on 4 vCPUs (Intel Xeon), summing to 2.0 min.", "BoltzTraP2, band interpolation and Boltzmann transport (8 atoms, 7 bands, 7,500 irreducible k-points): 6.8 min on 32 vCPUs (AMD EPYC).", "Together these used 4.9 vCPU-hours."]}}